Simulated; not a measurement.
{"material": "P-3m1 Sb₂Te(0001) on Cmcm SrSn(010)", "family": "joints between two conductors", "design": {"substrate": "SrSn", "film": "Sb2Te", "fit": 1}, "method": "One abrupt interface between two stoichiometric slabs in vacuum, at 0 K, with the film strained to the substrate. Indices are on the axes of each space group's standard setting. Each crystal was relaxed beforehand in r²SCAN+rVV10 in VASP. The learned potential PET-MAD ranked its faces and endings, and with D3 chose the arrangement, and but for magnetic metals and some other magnets set the film's thinning and inner displacements and each slab's far face, which DFT holds as they are. r²SCAN+rVV10 in our DFT code (PAW, 480 eV, dipole correction) relaxed up to 6 Å on each side of the interface, and the same atoms of each slab alone, for up to three pairs of endings. The values are those of the pair with the highest work of separation less the cost of its two cuts, which is the potential's less what the bare slabs gain in DFT.", "check_against_measurements": {"summary": "The works were compared with published values for 30 pairs. The 6 pairs of solid elements, whose values rest on estimated surface energies, were 0.27 J/m² off (root mean square), but the 24 of a metal on a carbide, nitride or boride, mostly measured as liquid drops and then raised by 28% (the median by which the solid metals' calculated surface energies exceed their liquids' measured surface tensions), were 1.3 J/m² too high on average, and their differences hardly beat predicting none (1.15 against 1.26 J/m²). The work functions of 41 faces, nearly all of elements, were 0.31 eV off, and 0.11 eV too low on average. Works between other compounds, and the distance, are unchecked. About a fifth of the library was added after this comparison: most of its magnets, ordered alloys and semimetals, every crystal of over 24 atoms, and those with Pr, Nd or a noble gas.", "properties": {"work of separation": {"bar": "missed, with an error in a change of 1.18 J/m², against a bar of 0.45 and 1.44 for predicting no change", "least_change_taken_as_resolved": "1.45 J/m²"}, "contact potential": {"bar": "missed, with an error in a change of 0.41 eV, against a bar of 0.30 and 0.82 for predicting no change", "least_change_taken_as_resolved": "0.45 eV"}}}, "warnings": ["Nothing tests how far the two crystals would react in time, or whether this interface could be grown. Other faces, endings or oxygen contents can give very different values."], "caution": "Some of these results are doubtful; see the notes after them.", "substrate": {"formula": "SrSn", "space_group": "Cmcm", "lattice_lengths_A": [5.071, 12.067, 4.5], "face": "(010)", "cells_in_the_ending": 1, "outer_planes_before_relaxing": "Sr, Sn at 0.7 Å, Sn at 2.6 Å", "on_the_relaxed_bare_face": "each element's outermost atom lies at a depth of 0.0 Å for Sr and 0.6 Å for Sn", "bare_work_function_eV": 2.12}, "film": {"formula": "Sb2Te", "space_group": "P-3m1", "lattice_lengths_A": [4.316, 4.316, 17.768], "face": "(0001)", "cells_in_the_ending": 1, "outer_planes_before_relaxing": "Te, Sb at 1.7 Å", "on_the_relaxed_bare_face": "each element's outermost atom lies at a depth of 0.0 Å for Te and 1.6 Å for Sb", "note": "The lattice lengths are the unstrained crystal's, and the bare levels the strained film's.", "bare_work_function_eV": 4.82}, "fit": "4 cells of Sb₂Te(0001) on 3 of SrSn(010), with [11-20] along [001], in 68.4 Å² and 60 atoms; the film is strained by +4.3% and +1.8% in the plane and −4.5% along its normal", "values": {"work_of_separation_J_per_m2": 0.87, "shortest_distance_across_A": 3.19, "contact_potential_eV": 2.7}, "standard_errors": {}, "definitions": {"work_of_separation_J_per_m2": "The energy to part the interface into two relaxed slabs, with the film still strained.", "shortest_distance_across_A": "The shortest distance between an atom of the substrate and one of the film.", "contact_potential_eV": "The film's work function less the substrate's, on the bare faces that join."}, "search": ["the learned potential PET-MAD, with D3's dispersion, relaxed 32 placings of 2 pairs of endings, and has a work of separation of 0.85 J/m² for this one", "SrSn ends, before relaxing and in one cell of its face, in Sr, Sn at 0.7 Å, Sn at 2.6 Å", "Sb₂Te ends, before relaxing and in one cell of its face, in Te, Sb at 1.7 Å"], "other_endings": ["in the same DFT with Sb₂Te ending in Sb, Sb at 1.5 Å, which ranks 0.09 J/m² behind: contact potential +2.53 eV and work of separation 0.78 J/m², with a bare work function of 4.65 eV for Sb₂Te and Sb–Sr nearest across (its joined cell's furthest atom, of Sr, moved 0.31 Å)"], "bonding": "shortest distance across 3.19 Å (Te–Sr, the film's atom first); contacts within 1.17 times their covalent radii and 0.7 Å of both atoms' shortest: Te–Sr 10.2 per nm² at 3.19–3.60 Å", "structure": {"cell_A": [[4.5, 0.0, 0.0], [0.0, 15.212, 0.0], [0.0, 0.0, 40.32]], "symbols": "Sr Sn Sn Sr Sr Sn Sn Sr Sr Sn Sn Sr Sr Sn Sn Sr Sr Sn Sn Sr Sr Sn Sn Sr Sb Sb Sb Sb Te Sb Te Sb Te Sb Sb Sb Sb Te Sb Te Sb Te Sb Sb Sb Sb Te Sb Te Sb Te Sb Sb Sb Sb Te Sb Te Sb Te", "substrate_atoms": 24, "positions_from_the_learned_potential_A": [[1.13, 2.54, 6.84], [3.37, 5.07, 7.35], [1.13, 0.0, 9.31], [3.37, 2.54, 10.01], [1.13, 0.03, 12.85], [3.38, 2.54, 13.5], [1.14, 2.54, 15.38], [3.39, 5.11, 16.45], [1.13, 7.61, 6.84], [3.37, 10.14, 7.35], [1.13, 5.07, 9.31], [3.37, 7.61, 10.01], [1.13, 5.04, 12.85], [3.37, 7.58, 13.35], [1.13, 7.62, 15.22], [3.37, 10.13, 15.93], [1.13, 12.68, 6.84], [3.37, 0.0, 7.35], [1.13, 10.14, 9.31], [3.37, 12.68, 10.01], [1.13, 10.14, 12.71], [3.38, 12.7, 13.36], [1.13, 12.65, 15.23], [3.39, 15.19, 16.41], [1.17, 11.57, 33.48], [1.17, 9.02, 32.03], [3.41, 10.26, 29.77], [1.16, 11.51, 28.33], [1.16, 8.99, 25.93], [3.41, 10.25, 24.31], [1.16, 11.51, 22.33], [1.17, 8.87, 20.62], [3.42, 10.16, 19.11], [3.42, 7.77, 33.48], [3.42, 5.21, 32.03], [1.16, 6.46, 29.77], [3.41, 7.71, 28.33], [3.41, 5.19, 25.93], [1.16, 6.45, 24.31], [3.42, 7.61, 22.4], [3.39, 5.08, 20.64], [1.17, 6.29, 18.86], [1.17, 3.96, 33.48], [1.17, 1.41, 32.03], [3.41, 2.65, 29.77], [1.16, 3.9, 28.33], [1.16, 1.39, 25.93], [3.41, 2.65, 24.31], [1.16, 3.9, 22.42], [1.16, 1.32, 20.52], [3.41, 2.51, 18.82], [3.42, 0.16, 33.48], [3.42, 12.82, 32.03], [1.16, 14.06, 29.77], [3.41, 0.1, 28.33], [3.41, 12.8, 25.93], [1.16, 14.06, 24.31], [3.41, 0.1, 22.39], [3.41, 12.77, 20.62], [1.16, 14.11, 18.82]], "relaxed_positions_A": [[1.13, 2.54, 6.84], [3.37, 5.07, 7.35], [1.13, 0.0, 9.31], [3.37, 2.54, 10.01], [1.13, 0.05, 12.89], [3.38, 2.55, 13.48], [1.13, 2.55, 15.39], [3.39, 5.12, 16.42], [1.13, 7.61, 6.84], [3.37, 10.14, 7.35], [1.13, 5.07, 9.31], [3.37, 7.61, 10.01], [1.13, 5.04, 12.88], [3.38, 7.61, 13.34], [1.13, 7.61, 15.23], [3.37, 10.15, 15.92], [1.13, 12.68, 6.84], [3.37, 0.0, 7.35], [1.13, 10.14, 9.31], [3.37, 12.68, 10.01], [1.13, 10.15, 12.74], [3.38, 12.69, 13.35], [1.13, 12.69, 15.24], [3.39, 15.2, 16.42], [1.17, 11.54, 33.54], [1.17, 8.99, 32.09], [3.41, 10.23, 29.83], [1.16, 11.48, 28.38], [1.16, 8.97, 25.99], [3.41, 10.22, 24.36], [1.16, 11.47, 22.38], [1.17, 8.8, 20.64], [3.42, 10.18, 19.12], [3.42, 7.74, 33.54], [3.42, 5.18, 32.09], [1.16, 6.43, 29.83], [3.41, 7.68, 28.38], [3.41, 5.16, 25.99], [1.16, 6.42, 24.36], [3.42, 7.62, 22.43], [3.39, 5.03, 20.72], [1.17, 6.31, 18.93], [1.17, 3.93, 33.54], [1.17, 1.38, 32.09], [3.41, 2.63, 29.83], [1.16, 3.87, 28.38], [1.16, 1.36, 25.99], [3.41, 2.62, 24.36], [1.16, 3.87, 22.47], [1.16, 1.28, 20.52], [3.4, 2.58, 18.87], [3.42, 0.13, 33.54], [3.42, 12.79, 32.09], [1.16, 14.03, 29.83], [3.41, 0.07, 28.38], [3.41, 12.77, 25.99], [1.16, 14.03, 24.36], [3.41, 0.09, 22.4], [3.41, 12.69, 20.68], [1.15, 14.12, 18.84]], "largest_force_eV_per_A": 0.013}, "notes_on_the_results": {"warnings": ["Sb₂Te has few states at its Fermi level, which its faces, strain or doping can therefore move, and it's calculated without spin–orbit coupling."]}, "run_times": ["structure search with the learned potential PET-MAD and D3 (60 atoms): 88 s on 16 vCPUs (AMD EPYC).", "r²SCAN+rVV10 relaxation of a slab in our DFT code, 4 runs (36 to 60 atoms): 40 to 210 s each on 16 vCPUs (AMD EPYC, Intel Xeon).", "r²SCAN+rVV10 single point of a slab in our DFT code, 4 runs (36 to 60 atoms): 121 to 383 s each on 16 vCPUs (AMD EPYC, Intel Xeon).", "r²SCAN+rVV10 relaxation of a slab in our DFT code (24 atoms): 57 s on 16 vCPUs (AMD EPYC).", "r²SCAN+rVV10 single point of a slab in our DFT code (24 atoms): 190 s on 16 vCPUs (Intel Xeon)."]}